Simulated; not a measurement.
{"series": "Adatoms on two layers of pseudomorphic Mo on W(110)", "what_changes": "the adatom", "about": "These values are gathered from the members' own records, and the series may have further members that aren't given here. A pair of members is compared in the methods that have both. The methods disagree on it if two put it in opposite orders, each by more than any stated margin, and it's otherwise too close to tell if one is within that margin. Signs are counted likewise. A percentage is null where the mean size is within the margin. Agreement between methods doesn't show that they're right.", "quantities": [{"quantity": "barrier for hopping, in the easiest direction, in eV", "methods_and_checks": ["Plane-wave PAW in the DFT code. Sites and paths were searched on a learned potential that was corrected to each member's first method, and were converged in every semilocal one, while any hybrid's values are single points. A barrier for hopping is the highest saddle on the lowest route that was found from the adatom's lowest site to a copy of it, less that site's energy. On flat faces, mostly of metals, r²SCAN+rVV10's barriers have a median error of 26% against 87 measurements, which misses our mark of 20%. No strained, capped, alloyed or partly covered metal was among them."], "members": [{"member": "Cu", "r²SCAN+rVV10": 0.253, "PBEsol": 0.259, "RPBE": 0.194}, {"member": "Mo", "r²SCAN+rVV10": 0.615, "PBEsol": 0.632, "RPBE": 0.595}, {"member": "Ru", "r²SCAN+rVV10": 0.735, "PBEsol": 0.754, "RPBE": 0.695}, {"member": "W", "r²SCAN+rVV10": 0.741, "PBEsol": 0.749, "RPBE": 0.71}], "agreement": {"margin": 0.02, "all methods": {"on_each_member's_sign": {"agree": 4, "disagree": 0}, "on_each_pair's_order": {"agree": 5, "disagree": 0, "too_close_to_tell": 1}}, "PBEsol against r²SCAN+rVV10": {"on_each_member's_sign": {"agree": 4, "disagree": 0}, "on_each_pair's_order": {"agree": 5, "disagree": 0, "too_close_to_tell": 1}, "mean_difference": 0.0125, "mean_absolute_difference_as_percent_of_the_mean_size": 2.1, "mean_absolute_difference_in_changes_between_members_as_percent_of_their_mean_size": 3.0}, "RPBE against r²SCAN+rVV10": {"on_each_member's_sign": {"agree": 4, "disagree": 0}, "on_each_pair's_order": {"agree": 5, "disagree": 0, "too_close_to_tell": 1}, "mean_difference": -0.0375, "mean_absolute_difference_as_percent_of_the_mean_size": 6.4, "mean_absolute_difference_in_changes_between_members_as_percent_of_their_mean_size": 8.0}}}, {"quantity": "adsorption energy, in eV", "methods_and_checks": ["Plane-wave PAW in the DFT code. Sites and paths were searched on a learned potential that was corrected to each member's first method, and were converged in every semilocal one, while any hybrid's values are single points. An adsorption energy is from the clean slab and the free atom, and is negative where the atom binds. Against 26 measured adsorption energies of metal atoms, nearly all on metals, r²SCAN+rVV10's median error is 26% (0.53 eV; always guessing the measured median gives 15%), and it binds too strongly in 21. That misses our mark of 10%."], "members": [{"member": "Cu", "r²SCAN+rVV10": -3.686, "PBEsol": -3.683, "RPBE": -2.881}, {"member": "Mo", "r²SCAN+rVV10": -4.788, "PBEsol": -5.873, "RPBE": -4.663}, {"member": "Ru", "r²SCAN+rVV10": -6.152, "PBEsol": -7.136, "RPBE": -5.715}, {"member": "W", "r²SCAN+rVV10": -6.451, "PBEsol": -7.307, "RPBE": -6.059}], "agreement": {"margin": 0.02, "all methods": {"on_each_member's_sign": {"agree": 4, "disagree": 0}, "on_each_pair's_order": {"agree": 6, "disagree": 0}}, "PBEsol against r²SCAN+rVV10": {"on_each_member's_sign": {"agree": 4, "disagree": 0}, "on_each_pair's_order": {"agree": 6, "disagree": 0}, "mean_difference": -0.731, "mean_absolute_difference_as_percent_of_the_mean_size": 13.9, "mean_absolute_difference_in_changes_between_members_as_percent_of_their_mean_size": 35.1}, "RPBE against r²SCAN+rVV10": {"on_each_member's_sign": {"agree": 4, "disagree": 0}, "on_each_pair's_order": {"agree": 6, "disagree": 0}, "mean_difference": 0.44, "mean_absolute_difference_as_percent_of_the_mean_size": 8.3, "mean_absolute_difference_in_changes_between_members_as_percent_of_their_mean_size": 21.6}}}]}